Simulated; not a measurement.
{"formula": "PdPtCu14", "space_group": "Amm2", "property": "plasma frequency and Fermi velocity", "method": {"name": "r²SCAN", "program": "The DFT code and BoltzTraP2 26.3.1", "known_error": "In our tests on 28 metals, its plasma frequencies missed the measured ones by 13% in the median and were mostly too high, most of all in the magnets Fe and FeSn, at 1.7 and 2.6 times the measured."}, "notes": ["BoltzTraP2 interpolated the bands from 8800 irreducible k-points. The sums over the Fermi surface are at 300 K, without spin–orbit coupling. The plasma frequency is Drude's, unscreened. All electrons are taken to have one mean free path λ, which isn't calculated. Correlations that make electrons heavier are left out."], "values": {"plasma_frequency_eV": 6.06, "rms_fermi_velocity_1e5_m_per_s": 7.22, "resistivity_times_mean_free_path_1e-16_ohm_m2": 10.4, "lowest_plasma_frequency_eV": 5.53, "highest_plasma_frequency_eV": 6.47, "resistivity_times_mean_free_path_along_best_axis_1e-16_ohm_m2": 9.72, "resistivity_times_mean_free_path_along_worst_axis_1e-16_ohm_m2": 11.7}, "structure": {"cell": {"a": 8.331, "b": 5.285, "c": 8.737}, "sites": [["Pd", "2a", 0, 0, 0], ["Pt", "2a", 0, 0, 0.4995], ["Cu", "2b", 0.5, 0, 0.1509], ["Cu", "2b", 0.5, 0, 0.6509], ["Cu", "4c", 0.2534, 0, 0.322], ["Cu", "4c", 0.2546, 0, 0.8223], ["Cu", "4d", 0, 0.2493, 0.7489], ["Cu", "4e", 0.5, 0.2497, 0.3989], ["Cu", "8f", 0.2587, 0.2499, 0.5747]], "relaxed_in": "r²SCAN", "starting_structure": "a calculated one from the Alexandria database"}, "ground_state": {"method": "r²SCAN", "program": "dft", "energy_above_hull_meV_per_atom": 33, "magnetic_order": "none"}, "notes_on_the_results": {"notes": ["The plasma frequency is 6.47 eV along a, 6.14 along c and 5.53 along b, with a root mean square of 6.06. On their own k-mesh, these sums have 0.32 states per eV and atom at the Fermi level.", "The resistivity times λ is 9.72 × 10⁻¹⁶ Ω m² along a, 9.84 along c and 11.7 along b, with a harmonic mean of 10.4."]}, "run_times": {"this_property": ["r²SCAN single point with band energies, 35 runs (16 atoms, 256 k-points): from 46 s (bands at 78 k-points) to 3.2 min (bands at 518 k-points) on 16 vCPUs (Intel Xeon), summing to 65 min.", "BoltzTraP2, band interpolation and Boltzmann transport, 4 runs (16 atoms, 7 bands): from 11 s (193 irreducible k-points) to 24 s (1,281 irreducible k-points) on 4 vCPUs (Intel Xeon), summing to 60 s.", "BoltzTraP2, band interpolation and Boltzmann transport, 2 runs (16 atoms, 7 bands): 37 s (3,168 irreducible k-points) and 4.4 min (8,800 irreducible k-points) on 32 vCPUs (Intel Xeon).", "Together these used 20 vCPU-hours."]}}